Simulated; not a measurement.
{"formula": "La3CoInS7", "space_group": "P6_3", "property": "band gap and magnetic moments under pressure", "method": {"name": "r²SCAN, from cells of slightly less and more volume with the shape and atoms relaxed, at 0 K", "program": "dft", "known_error": "In our tests of r²SCAN on nine mostly stiff crystals without moments, the gap's dE/d ln V was on average 1.0 eV from the measured one and its dE/dP 7 meV per GPa, though a soft crystal's error per GPa can be many times that, and those tests say nothing of a magnet's slopes."}, "notes": ["The remaining notes are on the crystal's structure and ground state.", "r²SCAN can choose the wrong magnetic order, or give one to a crystal that really has none."], "caution": "Some of these results are doubtful; see the notes after them.", "values": {"gap_slope_with_pressure_meV_per_GPa": -53.2, "gap_slope_with_log_volume_eV": 2.91, "least_direct_gap_slope_with_log_volume_eV": 2.91, "log_moment_slope_with_log_volume": -0.02, "hydrostatic_bulk_modulus_GPa": 54.8}, "structure": {"cell": {"a": 10.155, "c": 6.353}, "sites": [["La", "6c", 0.1515, 0.3736, 0], ["Co", "2a", 0, 0, 0.1869], ["In", "2b", "1/3", "2/3", 0.5713], ["S", "2b", "1/3", "2/3", 0.193], ["S", "6c", 0.0822, 0.5669, 0.7372], ["S", "6c", 0.0942, 0.2243, 0.4191]], "relaxed_in": "r²SCAN", "starting_structure": "a measured one from the Crystallography Open Database"}, "ground_state": {"method": "r²SCAN", "program": "dft", "energy_above_hull_meV_per_atom": 29, "band_gap_eV": 0.96, "magnetic_order": "antiferromagnetic"}, "notes_on_the_results": {"notes": ["With 2% less and more volume (steps of 0.02 in ln V), and the shape and atoms relaxed, in the same magnetic order, the pressure changes by +1.14 and −1.05 GPa, which is a bulk modulus of 54.8 GPa. Each 1% of volume changes a by 0.30% and c by 0.39%.", "The r²SCAN gap changes by −59 meV when squeezed and by +57 meV when stretched, so dE/d ln V is 2.91 eV and dE/dP is −53.2 meV per GPa.", "The gap stays direct, so the least direct gap has nearly the same slope.", "The integral of the spin density's size, which is 0.26 μB per atom, changes by +0.04% when squeezed and by −0.05% when stretched, so d ln m/d ln V is −0.02.", "Its elastic constants didn't settle whether the structure is mechanically stable, and these results are for it with its symmetry kept.", "The remaining notes are on the crystal's structure and ground state.", "In its magnetic order, a distortion shifts atoms by up to 0.02 Å, which is averaged out in the structure that is given.", "Without a U, the gap in r²SCAN of a compound with moments on an open d shell can be several times too narrow."]}, "run_times": {"this_property": ["r²SCAN relaxation in a fixed cell, 7 runs (48 atoms, 40 k-points, spin-polarised): from 3.4 min (3 steps) to 5.4 min (5 steps) on 16 vCPUs (AMD EPYC), summing to 32 min.", "r²SCAN single point with band energies, 3 runs (48 atoms, 40 k-points, spin-polarised): from 3.3 min (bands at 32 k-points) to 4.2 min (bands at 40 k-points) on 16 vCPUs (AMD EPYC), summing to 12 min.", "Together these used 12 vCPU-hours."]}}